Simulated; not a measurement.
{"formula": "C19H8AuCl10Tl", "space_group": "P-1", "property": "electric field gradients and quadrupole couplings", "method": {"name": "r²SCAN+rVV10", "program": "dft", "known_error": "These runs use's own PAW data, which differ from the ground state's."}, "notes": ["The gradients are for atoms at rest. Vzz is the tensor's principal value of largest size. A coupling is the size of eQVzz/h, for the isotope's tabulated quadrupole moment Q (Stone, IAEA, INDC(NDS)-0833, 2021). A site's number counts its element's sites in the structure's order.", "Spin–orbit coupling is left out, which can move the gradients at and beside Tl and Au. In our tests it moved some heavy elements' by next to nothing, and Bi's in Bi₂Se₃ by over half.", "We haven't compared a gradient at Tl with measurement, so the known error doesn't cover it.", "Our tests had no ²H. Where water or a CH₃, NH₃ or NH₄ group turns, a measured coupling is an average, and can be far smaller.", "The remaining notes are on the crystal's structure and ground state.", "In a crystal of molecules, the gap in r²SCAN+rVV10 was typically 35 to 45% narrower than by G₀W₀ in our tests.", "With spin–orbit coupling a gap in r²SCAN+rVV10 is usually too narrow, so it needn't be nearer the real one than the gap without."], "caution": "Some of these results are doubtful; see the notes after them.", "values": {"sites": {"Tl": {"Vzz_1e21_V_per_m2": -26.7, "asymmetry": 0.05}, "Au": {"Vzz_1e21_V_per_m2": -91.4, "asymmetry": 0.14, "Vzz_axis": "towards a neighbouring C", "isotope": "197Au", "quadrupole_coupling_size_MHz": 1209, "highest_NQR_line_MHz": 607}, "C1": {"Vzz_1e21_V_per_m2": 3.21, "asymmetry": 0.08}, "C2": {"Vzz_1e21_V_per_m2": 3.15, "asymmetry": 0.11}, "C3": {"Vzz_1e21_V_per_m2": 3.38, "asymmetry": 0.1}, "C4": {"Vzz_1e21_V_per_m2": 3.37, "asymmetry": 0.26}, "C5": {"Vzz_1e21_V_per_m2": 3.42, "asymmetry": 0.09}, "C6": {"Vzz_1e21_V_per_m2": 2.6, "asymmetry": 0.9}, "C7": {"Vzz_1e21_V_per_m2": 3.2, "asymmetry": 0.12}, "C8": {"Vzz_1e21_V_per_m2": 3.06, "asymmetry": 0.94}, "C9": {"Vzz_1e21_V_per_m2": 2.75, "asymmetry": 0.74}, "C10": {"Vzz_1e21_V_per_m2": 0.75, "asymmetry": 0.32}, "C11": {"Vzz_1e21_V_per_m2": 2.85, "asymmetry": 0.74}, "C12": {"Vzz_1e21_V_per_m2": 3.53, "asymmetry": 0.64}, "C13": {"Vzz_1e21_V_per_m2": -2.97, "asymmetry": 0.96}, "C14": {"Vzz_1e21_V_per_m2": -2.97, "asymmetry": 0.9}, "C15": {"Vzz_1e21_V_per_m2": 2.56, "asymmetry": 0.96}, "C16": {"Vzz_1e21_V_per_m2": 2.8, "asymmetry": 0.7}, "C17": {"Vzz_1e21_V_per_m2": 2.69, "asymmetry": 0.83}, "C18": {"Vzz_1e21_V_per_m2": -2.9, "asymmetry": 0.89}, "C19": {"Vzz_1e21_V_per_m2": 3.52, "asymmetry": 0.63}, "H1": {"Vzz_1e21_V_per_m2": 2.72, "asymmetry": 0.07, "isotope": "2H", "quadrupole_coupling_size_MHz": 0.188, "highest_NQR_line_MHz": 0.144}, "H2": {"Vzz_1e21_V_per_m2": 2.73, "asymmetry": 0.06, "isotope": "2H", "quadrupole_coupling_size_MHz": 0.189, "highest_NQR_line_MHz": 0.144}, "H3": {"Vzz_1e21_V_per_m2": 2.76, "asymmetry": 0.07, "isotope": "2H", "quadrupole_coupling_size_MHz": 0.191, "highest_NQR_line_MHz": 0.146}, "H4": {"Vzz_1e21_V_per_m2": 2.75, "asymmetry": 0.05, "isotope": "2H", "quadrupole_coupling_size_MHz": 0.19, "highest_NQR_line_MHz": 0.145}, "H5": {"Vzz_1e21_V_per_m2": 2.77, "asymmetry": 0.06, "isotope": "2H", "quadrupole_coupling_size_MHz": 0.191, "highest_NQR_line_MHz": 0.146}, "H6": {"Vzz_1e21_V_per_m2": 2.69, "asymmetry": 0.04, "isotope": "2H", "quadrupole_coupling_size_MHz": 0.186, "highest_NQR_line_MHz": 0.141}, "H7": {"Vzz_1e21_V_per_m2": 2.68, "asymmetry": 0.04, "isotope": "2H", "quadrupole_coupling_size_MHz": 0.185, "highest_NQR_line_MHz": 0.14}, "H8": {"Vzz_1e21_V_per_m2": 2.62, "asymmetry": 0.03, "isotope": "2H", "quadrupole_coupling_size_MHz": 0.181, "highest_NQR_line_MHz": 0.137}, "Cl1": {"Vzz_1e21_V_per_m2": 37.3, "asymmetry": 0.19, "isotope": "35Cl", "quadrupole_coupling_size_MHz": 73.7, "highest_NQR_line_MHz": 37.1}, "Cl2": {"Vzz_1e21_V_per_m2": 34.6, "asymmetry": 0.21, "isotope": "35Cl", "quadrupole_coupling_size_MHz": 68.4, "highest_NQR_line_MHz": 34.4}, "Cl3": {"Vzz_1e21_V_per_m2": 36.6, "asymmetry": 0.11, "isotope": "35Cl", "quadrupole_coupling_size_MHz": 72.3, "highest_NQR_line_MHz": 36.2}, "Cl4": {"Vzz_1e21_V_per_m2": 37.4, "asymmetry": 0.17, "isotope": "35Cl", "quadrupole_coupling_size_MHz": 73.8, "highest_NQR_line_MHz": 37.1}, "Cl5": {"Vzz_1e21_V_per_m2": 34.9, "asymmetry": 0.2, "isotope": "35Cl", "quadrupole_coupling_size_MHz": 68.9, "highest_NQR_line_MHz": 34.7}, "Cl6": {"Vzz_1e21_V_per_m2": 35.5, "asymmetry": 0.13, "isotope": "35Cl", "quadrupole_coupling_size_MHz": 70.2, "highest_NQR_line_MHz": 35.2}, "Cl7": {"Vzz_1e21_V_per_m2": 37.1, "asymmetry": 0.18, "isotope": "35Cl", "quadrupole_coupling_size_MHz": 73.4, "highest_NQR_line_MHz": 36.9}, "Cl8": {"Vzz_1e21_V_per_m2": 36.9, "asymmetry": 0.14, "isotope": "35Cl", "quadrupole_coupling_size_MHz": 72.8, "highest_NQR_line_MHz": 36.5}, "Cl9": {"Vzz_1e21_V_per_m2": 36.0, "asymmetry": 0.15, "isotope": "35Cl", "quadrupole_coupling_size_MHz": 71.1, "highest_NQR_line_MHz": 35.7}, "Cl10": {"Vzz_1e21_V_per_m2": 37.1, "asymmetry": 0.2, "isotope": "35Cl", "quadrupole_coupling_size_MHz": 73.4, "highest_NQR_line_MHz": 36.9}}}, "structure": {"cell": {"a": 8.315, "b": 10.278, "c": 14.578, "alpha": 76.94, "beta": 75.61, "gamma": 80.12}, "sites": [["Tl", "2i", 0.0956, 0.2096, 0.1676], ["Au", "2i", 0.4199, 0.0607, 0.1017], ["C", "2i", 0.0098, 0.26, 0.3925], ["C", "2i", 0.0667, 0.0259, 0.3836], ["C", "2i", 0.0948, 0.9725, 0.6278], ["C", "2i", 0.1225, 0.1423, 0.3926], ["C", "2i", 0.1534, 0.7384, 0.6169], ["C", "2i", 0.1623, 0.7249, 0.2868], ["C", "2i", 0.2059, 0.8542, 0.6283], ["C", "2i", 0.2086, 0.836, 0.215], ["C", "2i", 0.2634, 0.6707, 0.3532], ["C", "2i", 0.2987, 0.1391, 0.4022], ["C", "2i", 0.3195, 0.5981, 0.0624], ["C", "2i", 0.3513, 0.8965, 0.2057], ["C", "2i", 0.3712, 0.7125, 0.9964], ["C", "2i", 0.3961, 0.2978, 0.9354], ["C", "2i", 0.4061, 0.7295, 0.348], ["C", "2i", 0.4138, 0.5354, 0.131], ["C", "2i", 0.441, 0.4135, 0.8686], ["C", "2i", 0.4464, 0.8406, 0.2751], ["C", "2i", 0.4877, 0.2306, 0.0041], ["H", "2i", 0.0493, 0.3512, 0.4004], ["H", "2i", 0.135, 0.0644, 0.6342], ["H", "2i", 0.1502, 0.9324, 0.3878], ["H", "2i", 0.2397, 0.6467, 0.6144], ["H", "2i", 0.3324, 0.8527, 0.6364], ["H", "2i", 0.3146, 0.2277, 0.4269], ["H", "2i", 0.3351, 0.0493, 0.4528], ["H", "2i", 0.3868, 0.1347, 0.333], ["Cl", "2i", 0.0167, 0.3436, 0.7045], ["Cl", "2i", 0.0761, 0.9049, 0.1359], ["Cl", "2i", 0.1417, 0.535, 0.0606], ["Cl", "2i", 0.2112, 0.5338, 0.4418], ["Cl", "2i", 0.2176, 0.235, 0.9318], ["Cl", "2i", 0.2544, 0.7892, 0.9107], ["Cl", "2i", 0.3214, 0.4932, 0.7867], ["Cl", "2i", 0.3516, 0.3977, 0.2159], ["Cl", "2i", 0.3785, 0.087, 0.728], ["Cl", "2i", 0.4715, 0.3364, 0.5696]], "relaxed_in": "r²SCAN+rVV10", "starting_structure": "a measured one from the Crystallography Open Database"}, "ground_state": {"method": "r²SCAN+rVV10", "program": "dft", "energy_above_hull_meV_per_atom": 294, "magnetic_order": "none"}, "notes_on_the_results": {"notes": ["By Löwdin's projections in the DFT code, Au's d orbitals hold 9.52 electrons, and dxy + dx²−y² − (dxz + dyz)/2 − dz² is +0.34, with z along the axis of Vzz. These counts move charge from anions to cations, so they compare only between sites with like neighbours, and to about 0.03 electron. A positive imbalance makes Vzz more positive, but uneven p orbitals, which aren't counted, often outweigh it.", "The gradient at Au is less sure than the known error says. Those of linear gold(I) were 11 to 38% too small, and those of square-planar gold(III) up to 1.9 mm/s off, most of all where the measured one is near zero.", "Where the asymmetry is near 1, Vzz's sign and axis say little.", "The remaining notes are on the crystal's structure and ground state.", "The ground state's band edges weren't searched for again with spin–orbit coupling, so its gap with that may be too wide."]}, "run_times": {"this_property": ["r²SCAN+rVV10 single point with electric field gradients (78 atoms, 36 k-points): 26 s on 16 vCPUs (Intel Xeon).", "r²SCAN+rVV10 single point (78 atoms, 36 k-points): 2.0 min on 16 vCPUs (Intel Xeon).", "Together these used 39 vCPU-minutes."]}}